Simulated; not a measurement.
{"fragment": "Ni(acac)2", "formula": "NiC10H14O4", "abbreviations": {"acac": "acetylacetonate, C5H7O2"}, "face": "NiSi(010)", "about": "Part of a network of reactions for the thermal atomic layer deposition of NiSi on itself. The slab was cut from the crystal at rev-vdW-DF2's lattice (a = 5.156, b = 3.364, c = 5.600 Å), and is 6.7 Å thick, with its lowest 40% of atoms held and Ni and Si outermost. In rev-vdW-DF2 its surface energy is 16% above that of the lowest face that was tried, (111), at chemical potentials midway between those of the film's equilibria with its two neighbouring solids. In rev-vdW-DF2's tests of this slab with Cl, CO and an adatom, a finer k-mesh than the energies' moved an energy of adsorption by up to 0.01 eV (0.9%), a wider cell (where the site was the same) by 0.05 eV (3.9%), and more held layers by 0.03 eV (2.3%), where the percentages are of those energies' mean size. Large adsorbates in the wide cell also shift the top atoms sideways, by up to 0.5 Å, which those tests don't cover. ", "method": "Plane-wave PAW DFT. rev-vdW-DF2 made the structures and vibrations, from starts that learned potentials proposed, and r²SCAN+rVV10, optB88-vdW and RPBE are single points on those structures. optB88-vdW is close kin to rev-vdW-DF2, so their agreement shows little, and RPBE has no dispersion, so it binds large fragments too weakly. A star marks what is adsorbed. Each fragment is alone in its cell on a clean face, where a film that grows is crowded and rough. Energies are electronic, with no zero-point energy unless they say so. The slab is Ni60Si60, with its lowest 48 atoms held, in a cell of 1.73 nm² by 25 Å, with a dipole correction. Its k-mesh is 2×2 shifted for structures and 3×3 shifted for energies, which are extrapolated from a Gaussian smearing of 0.2 eV. Each energy had a search for lower electronic states. rev-vdW-DF2's also tested for a magnet, and the other methods have spin only where it found one. Free molecules and solids were relaxed in rev-vdW-DF2 too, in cells and meshes of their own, and each method has one cutoff for them and the slab. Atoms count as bonded within 1.22 times the sum of their covalent radii plus 0.1 Å, and hollows of different stacking aren't told apart. Wavenumbers are with the slab held still, so by the reduced mass the stretch of a bond to one of its atoms is too low, by up to about half where that atom is much the lighter.", "search": "The learned potential PET-MAD relaxed 112 starts, which were made by bringing the free molecule down onto the face, and as that could put its centre on the slab, 72 more that were docked. It then tried 96 changes to the lowest. Another learned potential relaxed 144 more starts. DFT relaxed 5 of the proposed structures. Its state came from none of those searches' starts, but from a second search or a saddle's descent.", "known_errors": ["Against 9 binding energies of H, O and small molecules on Ru, Rh and Ir, derived from measurements, the mean absolute error was 0.33 eV (29% of the mean size) in rev-vdW-DF2, 0.49 (43%) in r²SCAN+rVV10, 0.33 (29%) in optB88-vdW and 0.29 (25%) in RPBE. In rev-vdW-DF2, all of them were too strong. RPBE's error is mostly that of NH₃ and two alkanes, which it binds too weakly or not at all. In rev-vdW-DF2, 7 differences between them of over 0.2 eV (0.61 on average) were 25% off, and 100% had the right sign. So rev-vdW-DF2 missed our pass mark (0.2 eV and 25%, with differences under 50% off and 85% right in sign). Trends between faces are barely tested. No measured case had a halogen, a precursor or a large ligand, or was on Mo or a compound.", "In all 26 whole reactions that were checked against tabulated enthalpies (of metal halides, carbonyls and RuO₄), all four methods put the way from the gaseous precursor to the film too far uphill, by a mean 1.6 to 1.9 eV a molecule (47% to 57% of the mean size). Their spread doesn't show this error, and how it's shared among the steps is unknown.", "A random 75 early fragments were searched again, about three times as hard and from another seed. In rev-vdW-DF2 that found a state over 0.1 eV lower (3% of a mean formation energy) in 6 of them, by at most 0.8 eV. The larger ones among them had had about 50 to 65 starts on PET-MAD, where later ones have 112."], "adsorption_energy_eV": {"reaction": "Ni(acac)2(g) → Ni(acac)2*", "rev-vdW-DF2": -3.76, "r²SCAN+rVV10": -4.14, "optB88-vdW": -3.74, "signs": "agree"}, "formation_energy_eV": {"reaction": "Ni(solid) + 10 CH4(g) + 4 H2O(g) → Ni(acac)2* + 17 H2(g)", "rev-vdW-DF2": 7.39, "r²SCAN+rVV10": 8.27, "optB88-vdW": 7.04, "signs": "agree"}, "desorption": {"about": "Whole, by detailed balance with an ideal gas, assuming that every collision sticks with no barrier, on 15 sites a nm². It may react sooner. The adsorbate's atoms vibrate harmonically on a rigid slab, with imaginary modes and those under 50 cm⁻¹ raised to that, which understates the entropy of what is loosely bound.", "°C": [200, 300, 400], "rev-vdW-DF2_zero_point_change_on_adsorbing_eV": -0.08, "free_energy_of_adsorption_at_10_Pa_eV": {"rev-vdW-DF2": [-2.3, -1.99, -1.68], "r²SCAN+rVV10": [-2.68, -2.36, -2.06], "optB88-vdW": [-2.28, -1.97, -1.66], "RPBE": [-0.24, 0.08, 0.38]}, "log10_rate_constant_per_s": {"rev-vdW-DF2": [-20.8, -13.8, -9.0], "r²SCAN+rVV10": [-24.8, -17.1, -11.8], "optB88-vdW": [-20.6, -13.6, -8.8], "RPBE": [1.2, 4.3, 6.5], "range": [26.0, 21.4, 18.3], "range_without_RPBE": [4.2, 3.5, 3.0]}}, "in_rev-vdW-DF2": {"bonded": "Ni to 3 Ni and 3 Si; O to 1 Si (×2); O to 1 Ni; C to 1 Si; C to 1 Ni", "bonds_to_the_slab_Å": {"Ni1–Si(s)": [2.28, 2.29, 2.39], "Ni1–Ni(s)": [2.57, 2.6, 2.63], "O7–Si(s)": [1.71], "O15–Ni(s)": [2.0], "C20–Si(s)": [2.01], "O21–Si(s)": [1.69], "C22–Ni(s)": [2.21]}, "own_bonds_Å": {"C2–C6": 1.49, "C6–O7": 1.34, "C6–C8": 1.37, "C8–C10": 1.43, "C10–C11": 1.5, "Ni1–O15": 2.19, "C10–O15": 1.27, "C16–C20": 1.53, "C20–O21": 1.43, "C20–C22": 1.53, "C22–C24": 1.43, "C24–C25": 1.51, "Ni1–O29": 1.98, "C24–O29": 1.3}, "bader_charge_e": -2.54, "bader_charges_e": {"Ni1": 0.12, "C2": 0.02, "C6": 0.61, "O7": -1.36, "C8": -0.02, "C10": 0.82, "C11": 0.01, "O15": -1.16, "C16": 0.03, "C20": -0.03, "O21": -1.3, "C22": -0.15, "C24": 0.7, "C25": 0.02, "O29": -1.12}, "work_function_eV": {"clean": 5.02, "with_it": 4.04}, "d_band_centre_of_the_bonded_atoms_when_clean_eV": -2.02, "largest_move_of_a_slab_atom_Å": 0.48, "wavenumbers_cm-1": "36 42 60 71 89 100 115 118 130 142 149 153 169 182 187 190 199 202 218 234 260 264 284 318 340 382 386 433 472 488 504 547 558 612 618 632 681 782 793 875 899 902 933 937 990 995 999 1007 1009 1012 1018 1061 1099 1160 1181 1225 1331 1338 1340 1343 1350 1353 1378 1405 1411 1413 1416 1422 1426 1431 1433 1472 1570 2894 2920 2929 2944 2965 2990 2992 3000 3006 3014 3037 3047 3048 3095", "poses_and_their_eV_above_it_on_the_structures_mesh": [["Ni to 3 Ni and 3 Si; O to 1 Si (×2); O to 1 Ni; C to 1 Si; C to 1 Ni", 0.0], ["Ni to 2 Ni and 2 Si; O to 1 Si (×2); O to 1 Ni", 0.4], ["Ni to 1 Si; O to 1 Si (×2); C to 1 Ni; C to 1 Si", 0.87], ["Ni to 1 Si; C to 1 Si; O to 1 Si (×2); C to 1 Ni", 0.88], ["Ni to 1 Si; O to 1 Si (×2); C to 1 Ni; C to 1 Si", 1.11]], "structure_Å": "Ni1 0.00 0.00 0.60; C2 3.61 3.56 3.21; H3 4.02 3.42 4.21; H4 4.44 3.71 2.49; H5 3.00 4.47 3.16; C6 2.81 2.39 2.76; O7 2.20 2.57 1.58; C8 2.63 1.26 3.52; H9 3.03 1.30 4.54; C10 1.91 0.08 3.17; C11 1.40 -0.84 4.24; H12 1.59 -0.46 5.25; H13 1.86 -1.83 4.12; H14 0.32 -0.96 4.09; O15 1.68 -0.29 1.97; C16 -4.02 -2.10 2.92; H17 -4.03 -3.19 2.79; H18 -3.44 -1.86 3.82; H19 -5.06 -1.75 3.06; C20 -3.39 -1.44 1.69; O21 -2.06 -1.97 1.58; C22 -3.36 0.08 1.87; H23 -4.31 0.42 2.32; C24 -2.25 0.81 2.40; C25 -2.53 1.97 3.33; H26 -1.88 2.83 3.07; H27 -2.27 1.66 4.36; H28 -3.58 2.29 3.31; O29 -0.99 0.57 2.22; Si(s) 0.84 -0.82 -1.47; Ni(s) -1.54 -0.07 -1.50; Ni(s) 0.70 1.47 -1.46; Si(s) -1.22 1.79 -0.10; Si(s) -1.19 -1.90 0.14; Ni(s) 2.51 -0.36 0.15; Si(s) 2.53 1.93 0.03; Si(s) -4.53 -1.88 0.09; Ni(s) -3.45 1.43 0.12"}, "run_times": ["a search for a fragment's poses with the learned potential PET-MAD (149 atoms): 3,706 s on 16 vCPUs (Intel Xeon).", "relaxations with a learned potential, and not DFT (149 atoms): 58 s on one shared H100.", "rev-vdW-DF2 relaxation of a slab, 6 runs (120 to 149 atoms): 128 to 2,773 s each on 16 vCPUs (AMD EPYC, Intel Xeon).", "rev-vdW-DF2 single point on a slab, with a search for lower electronic states, 3 runs (120 to 149 atoms): 95 to 1,949 s each on 16 vCPUs (Intel Xeon).", "r²SCAN+rVV10 single point on a slab, with a search for lower electronic states, 2 runs (120 to 149 atoms): 472 to 552 s each on 16 vCPUs (AMD EPYC, Intel Xeon).", "optB88-vdW single point on a slab, with a search for lower electronic states, 2 runs (120 to 149 atoms): 124 to 137 s each on 16 vCPUs (AMD EPYC, Intel Xeon).", "RPBE single point on a slab, with a search for lower electronic states, 2 runs (120 to 149 atoms): 65 to 119 s each on 16 vCPUs (AMD EPYC, Intel Xeon).", "rev-vdW-DF2 force constants of an adsorbate by finite differences in the DFT code, 5 runs (149 atoms): 1,161 to 2,141 s each on 16 vCPUs (AMD EPYC, Intel Xeon)."]}